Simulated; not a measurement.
{"formula": "TaNb2Sb", "space_group": "P4_2/mmc", "property": "orbital make-up of the electronic states", "method": {"name": "r²SCAN, with Löwdin's projections of the states", "program": "our DFT code", "known_error": "In our tests on 61 crystals, our DFT code and VASP agreed within 0.05 eV on a centre and 1 point on a share nine times in ten, but another choice of orbitals often changes a share by 10 to 60% of itself, and typically moves a centre by 0.1 eV, or by 0.3 for an early metal's d and 0.7 for a metal's p."}, "notes": ["Our DFT code projects the states on free atoms' orbitals, made orthogonal by Löwdin's method, and our own script averages over energy, so counts and shares are approximate.", "A shell's centre is the mean energy of the middle 80% of its filled states, over all its element's atoms, and its marks are the means around their 10% and 90% points. Its count includes its share of the bonds, so a formally empty shell has one too.", "Energies are from the Fermi level, and states are counted down to −17 eV. A shell may have gaps between its marks, so its centre is a mean and needn't be a level. Weight in a distant band can pull a mark far out, and the centre too.", "Densities of states are of both spins, and are converged to about 5%, except beside narrow peaks and in dips. Those at the Fermi level are averaged over about 0.1 eV, so beside a steep edge they take in its tail.", "The rest of the states lies in shells that aren't named, such as most elements' outer s, or in no orbital, as between the atoms. Most metals' empty p shells aren't projected on, so their neighbours' counts and shares take in part of that weight.", "These states are calculated without spin–orbit coupling, which would split Sb 5p and Ta 5d."], "structure": {"cell": {"a": 5.268, "c": 5.294}, "sites": [["Ta", "2e", 0, 0, 0.25], ["Nb", "4k", 0.2493, 0.5, 0.5], ["Sb", "2c", 0, 0.5, 0]], "relaxed_in": "r²SCAN", "starting_structure": "a calculated one from the Open Quantum Materials Database"}, "values": {"filled_shells": {"Ta 5d": {"electrons_per_atom": 4.1, "centre_eV": -2.0, "lower_mark_eV": -5.0, "upper_mark_eV": -0.4}, "Nb 4d": {"electrons_per_atom": 4.4, "centre_eV": -1.95, "lower_mark_eV": -4.9, "upper_mark_eV": -0.4}, "Sb 5s": {"electrons_per_atom": 1.3, "centre_eV": -10.77, "lower_mark_eV": -11.3, "upper_mark_eV": -8.1}, "Sb 5p": {"electrons_per_atom": 3.4, "centre_eV": -4.36, "lower_mark_eV": -5.9, "upper_mark_eV": -1.8}}, "states_at_the_fermi_level_per_eV_per_atom": 0.33, "mean_states_per_eV_per_atom_in_ranges_from_the_fermi_level": {"−1.5 to 0 eV": 1.02, "−0.3 to 0 eV": 0.85, "0 to 0.3 eV": 0.24, "0 to 1.5 eV": 0.43}, "shares_at_the_fermi_level_percent": {"Nb 4d": 62, "Ta 5d": 30, "Sb 5p": 2, "the rest": 6}, "states_at_the_fermi_level_per_eV_per_atom_of_its_element": {"Ta 5d": 0.4, "Nb 4d": 0.4, "Sb 5s": 0.005, "Sb 5p": 0.024}}, "ground_state": {"method": "r²SCAN", "program": "our DFT code", "energy_above_hull_meV_per_atom": 1, "magnetic_order": "none"}, "notes_on_the_results": {"notes": ["Within 1.5 eV of the Fermi level the density of states, per eV and atom and averaged over about 0.1 eV, is highest (1.31) at −0.50 eV. It stays above half of that from −1.23 to −0.12 eV. Within 1.5 eV of the Fermi level it is lowest (0.23) at +0.15 eV."]}, "run_times": {"this_property": ["Our DFT code, r²SCAN single point with density of states (8 atoms, 7×7×7 k-mesh, 13×13×13 k-mesh for the density of states): 12 s on 16 vCPUs (AMD EPYC)."]}}